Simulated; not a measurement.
{"formula": "Mg2CdTe3", "space_group": "Cc", "property": "refractive index and optical absorption", "method": {"name": "r²SCAN+rVV10 by independent particles, moved to HSE06's gap, without excitons, local fields, phonons or spin–orbit coupling", "program": "dft", "known_error": "In our tests on 54 crystals with direct gaps over 1.2 eV, it missed the refractive index measured below the gap by 3% on average, while Abbe numbers were about a quarter too high, and absorption near the edge was often only half the measured."}, "notes": ["The onsets share the error of HSE06's gap. In our tests on 150 semiconductors to which it gave 1 to 4 eV, HSE06 missed the measured gap by 0.3 eV on average, and was up to about 1 eV too narrow in ionic ones.", "The remaining notes are on the crystal's structure and ground state.", "The gap in r²SCAN+rVV10 is typically 20 to 30% too narrow, by our tests.", "With spin–orbit coupling a gap in r²SCAN+rVV10 is usually too narrow, so it needn't be nearer the real one than the gap without."], "caution": "Some of these results are doubtful; see the notes after them.", "structure": {"cell": {"a": 7.914, "b": 13.713, "c": 7.921, "beta": 109.45}, "sites": [["Mg", "4a", 0, 0.0831, 0], ["Mg", "4a", 0.0017, 0.2495, 0.5001], ["Cd", "4a", 0.0016, 0.4161, 1.0007], ["Te", "4a", 0.3733, 0.0853, 0.122], ["Te", "4a", 0.3748, 0.2524, 0.6272], ["Te", "4a", 0.3806, 0.4166, 0.1272]], "relaxed_in": "r²SCAN+rVV10", "starting_structure": "a calculated one from the Alexandria database"}, "values": {"refractive_index_at_long_wavelengths": 2.39, "electronic_permittivity": 5.73, "refractive_index_at_589_nm": 2.58, "birefringence_at_long_wavelengths": 0.004, "birefringence_at_589_nm": 0.008, "abbe_number": null, "onset_of_direct_absorption_at_1_per_μm_eV": 2.74, "onset_above_band_gap_eV": 0.03, "onset_of_direct_absorption_at_10_per_μm_eV": 3.54, "direct_absorption_at_589_nm_per_μm": 0, "efficiency_of_an_ideal_solar_cell_0.5_μm_thick_by_direct_absorption_percent": 7.9}, "ground_state": {"method": "r²SCAN+rVV10", "program": "dft", "energy_above_hull_meV_per_atom": 2, "magnetic_order": "none"}, "notes_on_the_results": {"notes": ["Every transition is moved up by 0.31 eV, which makes the least direct gap 2.71 eV, as in HSE06. That is also its band gap.", "The transition across r²SCAN+rVV10's least direct gap, at Γ, is allowed: its Kane energy 2|p|²/m is 12.02 eV, as a mean over polarisations. That is summed over the 3 transitions within about 0.03 eV of the lowest.", "The polarisations' onsets lie close together: their spread, from where one reaches 1 per μm to where all do, is 0.01 eV.", "Up to 10 eV, the mean ε₂, smoothed, has peaks of 14 at 5.4 eV and 9.2 at 6.7 eV.", "The mean index rises by 0.1829 from 656 to 486 nm, for an Abbe number of 8.7, which doesn't count, since the crystal absorbs at or near those wavelengths.", "Sunlight (AM1.5G) offers 3.9 mA/cm² above the band gap of 2.71 eV, of which a film 500 nm thick on a mirror, with no reflection at its front, absorbs 3.6. With only the radiative loss of a perfect absorber with that gap, a film's efficiency would be 7.9%.", "Spin–orbit coupling, which is left out, narrows the least direct gap by 0.29 eV, and may move the onsets by as much."]}, "run_times": {"this_property": ["HSE06 single point with band energies (12 atoms, 3×3×3 k-mesh, bands at 1 k-point): 31 s on 16 vCPUs (AMD EPYC).", "r²SCAN+rVV10 single point with independent-particle optics, 2 runs (12 atoms, 36 k-points): 59 s (1 k-point for the optics, 25 empty bands) and 11 min (70 empty bands) on 4 vCPUs (AMD EPYC).", "Together these used 57 vCPU-minutes."]}}